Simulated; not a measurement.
{"formula": "Ba2CuAuP2", "space_group": "P-6m2", "property": "Mössbauer parameters", "of": {"nucleus": "197Au"}, "method": {"name": "r²SCAN+rVV10", "program": "dft", "known_error": "Those of linear gold(I) were 11 to 38% too small, and those of square-planar gold(III) up to 1.9 mm/s off, most of all where the measured one is near zero."}, "notes": ["Spin–orbit coupling is left out, which can move the gradients at and beside Au. In our tests it moved some heavy elements' by next to nothing, and Bi's in Bi₂Se₃ by over half.", "The line was fitted to shifts from −1.47 to +2.45 mm/s, so one outside that range may be further off."], "values": {"sites": {"Au": {"isomer_shift_mm_per_s": null, "quadrupole_splitting_mm_per_s": 6.34, "Vzz_1e21_V_per_m2": 59.8, "asymmetry": 0, "Vzz_axis": "along c"}}}, "structure": {"cell": {"a": 4.296, "c": 9.117}, "sites": [["Ba", "2g", 0, 0, 0.2455], ["Cu", "1c", "1/3", "2/3", 0], ["Au", "1f", "2/3", "1/3", 0.5], ["P", "1d", "1/3", "2/3", 0.5], ["P", "1e", "2/3", "1/3", 0]], "relaxed_in": "r²SCAN+rVV10", "starting_structure": "a calculated one from the Open Quantum Materials Database"}, "ground_state": {"method": "r²SCAN+rVV10", "program": "dft", "energy_above_hull_meV_per_atom": 15, "magnetic_order": "none"}, "notes_on_the_results": {"notes": ["The parameters are for atoms at rest. Velocities are for the γ ray of 77.3 keV. The splitting has the sign of eQVzz, for the ground level's tabulated quadrupole moment Q of +547 mb (Stone, IAEA, INDC(NDS)-0833, 2021).", "At Au the isomer shift comes out as +3.71 mm/s.", "By Löwdin's projections in the DFT code, Au's d orbitals hold 9.59 electrons, and dxy + dx²−y² − (dxz + dyz)/2 − dz² is −0.04, with z along the axis of Vzz. These counts move charge from anions to cations, so they compare only between sites with like neighbours, and to about 0.03 electron. A positive imbalance makes Vzz more positive, but uneven p orbitals, which aren't counted, often outweigh it.", "The isomer shift is against a source in Pt, from the density at the nucleus by a straight line that is fitted to the measured shifts of 12 sites. It misses those by nearly a fifth of their range, so the shift isn't given as a value."]}, "run_times": {"this_property": ["r²SCAN+rVV10 single point with electric field gradients (6 atoms, 3,249 k-points): 53 s on 4 vCPUs (Intel Xeon).", "r²SCAN+rVV10 single point with electric field gradients on a coarser k-mesh as a check (6 atoms, 1,575 k-points): 22 s on 4 vCPUs (Intel Xeon).", "r²SCAN+rVV10 single point (6 atoms, 864 k-points): 31 s on 4 vCPUs (AMD EPYC).", "Together these used 7.1 vCPU-minutes."]}}